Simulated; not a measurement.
{"formula": "Ba2RhO4", "space_group": "I4_1/acd", "property": "electric field gradients and quadrupole couplings", "method": {"name": "r²SCAN", "program": "dft", "known_error": "In our tests on 74 crystals, none a known magnet or with a U, 83 quadrupole couplings lay typically 10% from the measured ones, but small ones can be far off, and in four salts with nearly degenerate d orbitals Fe's Mössbauer splittings were mostly 1.6 to 3 times too large."}, "notes": ["The gradients are for atoms at rest. Vzz is the tensor's principal value of largest size. A coupling is the size of eQVzz/h, for the isotope's tabulated quadrupole moment Q (Stone, IAEA, INDC(NDS)-0833, 2021). A site's number counts its element's sites in the structure's order.", "The gradients are those of the magnetic state, whose order, uneven filling of the orbitals or slight distortion can give a site a gradient or an asymmetry that the structure's symmetry forbids. Where it makes a site's atoms differ, the largest is given. An NQR line leaves out the hyperfine field of that order, which would split it.", "The remaining notes are on the crystal's structure and ground state.", "Without a U, r²SCAN can turn an insulating oxide or halide with moments into a metal.", "r²SCAN can give a metal moments that are too large, or that the real one lacks, and can choose the wrong order."], "caution": "Some of these results are doubtful; see the notes after them.", "structure": {"origin_choice": 2, "cell": {"a": 5.66, "c": 26.705}, "sites": [["Ba", "16d", 0, 0.25, 0.0527], ["Rh", "8a", 0, 0.25, 0.375], ["O", "16d", 0, 0.25, 0.2983], ["O", "16f", 0.2351, 0.4851, 0.125]], "relaxed_in": "r²SCAN", "starting_structure": "a calculated one from the Alexandria database"}, "values": {"sites": {"Ba": {"Vzz_1e21_V_per_m2": 1.79, "asymmetry": 0.62, "isotope": "137Ba", "quadrupole_coupling_size_MHz": 10.2, "highest_NQR_line_MHz": 5.43}, "Rh": {"Vzz_1e21_V_per_m2": -5.77, "asymmetry": 0.0}, "O1": {"Vzz_1e21_V_per_m2": 9.64, "asymmetry": 0.01, "Vzz_axis": "along c (towards a neighbouring Rh)", "isotope": "17O", "quadrupole_coupling_size_MHz": 5.97, "highest_NQR_line_MHz": 1.79}, "O2": {"Vzz_1e21_V_per_m2": 14.1, "asymmetry": 0.11, "Vzz_axis": "at right angles to c (towards a neighbouring Rh)", "isotope": "17O", "quadrupole_coupling_size_MHz": 8.71, "highest_NQR_line_MHz": 2.61}}}, "ground_state": {"method": "r²SCAN", "program": "dft", "energy_above_hull_meV_per_atom": 10, "magnetic_order": "ferromagnetic", "kind_of_order_is_decided_in_this_method": false}, "notes_on_the_results": {"notes": ["By Löwdin's projections, O1's p orbital along the axis of Vzz holds 1.49 electrons, and the two across it 1.72 each on average; O2's p orbital along the axis of Vzz holds 1.43 electrons, and the two across it 1.73 each on average. These counts move charge from anions to cations, so they compare only between sites with like neighbours, and to about 0.03 electron. In our tests such counts followed large changes of a gradient, but not always those of about 10%.", "At Ba and Rh, a coarser mesh of k-points may change the gradient by up to a quarter, or by 0.04 × 10²¹ V/m² where it is small.", "The remaining notes are on the crystal's structure and ground state.", "The magnetic order is undecided, since the lowest states are too close to rank with confidence.", "The Rh ions lie on a symmetry axis and, by a rough count from the net moment, may have their d level partly filled. Uniform strains that split it led to no clearly lower state, but no run started from a Jahn–Teller distortion that alternates from ion to ion. So r²SCAN could have missed a gap that needs such a distortion, or an order of the orbitals or charges.", "The ground state leaves out spin–orbit coupling, which is strong on Rh, and can change or remove the moments, and with them the order and any gap."]}, "run_times": {"this_property": ["r²SCAN single point with electric field gradients, 2 runs (28 atoms, spin-polarised): 45 s (128 k-points) and 52 s (243 k-points) on 16 vCPUs (AMD EPYC).", "r²SCAN single point (28 atoms, 200 k-points, spin-polarised): 61 s on 16 vCPUs (Intel Xeon).", "Together these used 42 vCPU-minutes."]}}